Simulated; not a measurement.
{"formula": "PdSe2", "space_group": "Pbca", "property": "relaxed structure and ground state", "method": {"name": "B3LYP", "program": "dft", "in_general": "The crystal is relaxed with density functional theory in a plane-wave PAW code, using B3LYP, a hybrid functional that was fitted to molecules, with a fifth of exact exchange, with spin. DFT starts from a learned potential's guess (PET-MAD or PET-OMat) where that lies near the starting structure, and from the starting structure too where the guess goes far. A few collinear magnetic orders are tried wherever a moment survives, and the relaxation keeps the starting symmetry unless such an order lowers it. All this is at 0 K, for perfectly ordered crystals, without zero-point energy, spin–orbit coupling, a Hubbard U or long-range dispersion forces. Here r²SCAN relaxes each crystal first and searches its magnetic orders. B3LYP then relaxes it again on a coarser k-mesh, and its energy is corrected to the usual mesh by the change that r²SCAN shows between the two. In HSE06, where we tested it, that leaves an error of about 2 meV per atom in an insulator, and up to 20 in a metal. Where both functionals give a crystal no moments and a gap of over 0.15 eV, and r²SCAN shows that the coarser mesh displaces its structure, that is corrected in the same way."}, "caution": "Some of these results are doubtful; see the notes after them.", "structure": {"cell": {"a": 5.8, "b": 5.954, "c": 14.144}, "sites": [["Pd", "4a", 0, 0, 0], ["Se", "8c", 0.1098, 0.1182, 0.4479]], "relaxed_in": "B3LYP", "starting_structure": "a measured one from the Crystallography Open Database", "before_relaxation": {"space_group": "Pbca", "cell": {"a": 5.72, "b": 5.8, "c": 7.67}, "sites": [["Pd", "4a", 0, 0, 0], ["Se", "8c", 0.11, 0.12, 0.41]]}}, "values": {"volume_Å3_per_atom": 40.7, "density_g_per_cm3": 3.6, "formation_energy_eV_per_atom": -0.399, "band_gap_eV": 2.36, "least_direct_gap_eV": 2.62, "magnetic_order": "none"}, "measured": ["The calculation began from the structure of COD 1539273 (Naturwissenschaften 44, 229, 1957)."], "notes_on_the_results": {"notes": ["Relaxed PdSe₂: space group Pbca, 12 atoms in the primitive cell, 40.70 Å³ per atom, 3.60 g/cm³", "Neighbours: Pd has 4 Se (2 at 2.47 and 2 at 2.48 Å) [PdSe₄ square, angles 86 to 94°]. Se has 1 Se at 2.40 Å and 2 Pd at 2.47 and 2.48 Å.", "The strongest bonds, judged by their lengths, form layers, and the shortest contact between those is Se–Se at 6.31 Å.", "Formation energy: −0.399 eV per atom, from fcc Pd (space group Fm-3m, ferromagnetic in the lowest state that our search found in B3LYP, unlike the real metal) and trigonal Se (space group P3_121).", "Magnetism: no moments. No lower state with moments came from a search in r²SCAN, or from a start with high spins in B3LYP.", "r²SCAN had relaxed the crystal to 23.09 Å³ per atom.", "Band gap (B3LYP): 2.36 eV, indirect, from a point near k = (0.37, 0, 0) to a point near k = (0.42, 0.47, 0.01). The least direct gap is 2.62 eV, at a point near k = (0.37, 0, 0). On this structure r²SCAN's gap is 1.37 eV, and its least direct gap is 1.59 eV. Here k is in the reciprocal axes of the conventional cell."], "on_the_method": {"caveats": ["Its layers, chains or molecules are all but unbound in this functional, so its volume probably depends on where the relaxation stopped."]}}, "run_times": {"this_calculation": ["r²SCAN single point, 4 runs (12 atoms): from 9 s (18 k-points) to 42 s (192 k-points) on 4 vCPUs, summing to 98 s.", "r²SCAN relaxation, 2 runs (12 atoms): 23 s (150 k-points, 2 steps) and 50 s (72 k-points, 9 steps) on 16 vCPUs (Intel Xeon).", "B3LYP single point, 4 runs (12 atoms, 36 k-points): from 51 s to 2.0 min (spin-polarised) on 16 vCPUs (AMD EPYC), summing to 6.7 min.", "PBEsol+U single point (12 atoms, 8 k-points, spin-polarised): 7 s on 4 vCPUs (AMD EPYC).", "B3LYP relaxation, 2 runs (12 atoms): 2.0 min (18 k-points, 2 steps) and 38 min (36 k-points, 29 steps) on 16 vCPUs (AMD EPYC).", "r²SCAN single point with band energies (12 atoms, 18 k-points, bands at 49 k-points): 9 s on 16 vCPUs (AMD EPYC).", "r²SCAN single point with band energies, 5 runs (12 atoms, 18 k-points): from 19 s (bands at 17 k-points) to 29 s (bands at 20 k-points) on 4 vCPUs (AMD EPYC), summing to 1.9 min.", "B3LYP single point with band energies (12 atoms, 36 k-points, bands at 5 k-points): 2.0 min on 32 vCPUs (AMD EPYC).", "Together these used 14 vCPU-hours."]}}